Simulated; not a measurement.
{"formula": "Ca3(BO3)2", "space_group": "P-1", "property": "refractive index and optical absorption", "method": {"name": "r²SCAN by independent particles, moved to HSE06's gap, without excitons, local fields, phonons or spin–orbit coupling", "program": "dft", "known_error": "In our tests on 54 crystals with direct gaps over 1.2 eV, it missed the refractive index measured below the gap by 3% on average, while Abbe numbers were about a quarter too high, and absorption near the edge was often only half the measured."}, "notes": ["The remaining notes are on the crystal's structure and ground state.", "The gap in r²SCAN is typically 20 to 30% too narrow, by our tests."], "structure": {"cell": {"a": 4.981, "b": 5.34, "c": 6.057, "alpha": 112.2, "beta": 93.64, "gamma": 116.71}, "sites": [["Ca", "1a", 0, 0, 0], ["Ca", "2i", 0.2618, 0.4307, 0.6716], ["B", "2i", 0.3293, 0.7713, 0.2524], ["O", "2i", 0.2061, 0.9653, 0.3248], ["O", "2i", 0.2073, 0.5139, 0.3063], ["O", "2i", 0.4598, 0.1948, 0.8827]], "relaxed_in": "r²SCAN", "starting_structure": "a calculated one from the Alexandria database"}, "values": {"refractive_index_at_long_wavelengths": 1.71, "electronic_permittivity": 2.93, "refractive_index_at_589_nm": 1.73, "refractive_index_at_589_nm_by_polarisation": {"at 51° from c": 1.69, "at 14° from b": 1.74, "at 39° from a": 1.76}, "birefringence_at_long_wavelengths": 0.063, "birefringence_at_589_nm": 0.065, "abbe_number": 60, "onset_of_direct_absorption_at_1_per_μm_eV": 6.91, "onset_above_band_gap_eV": 1.07, "onset_of_direct_absorption_at_10_per_μm_eV": 7.71, "direct_absorption_at_589_nm_per_μm": 0, "efficiency_of_an_ideal_solar_cell_0.5_μm_thick_by_direct_absorption_percent": 0.0}, "ground_state": {"method": "r²SCAN", "program": "dft", "energy_above_hull_meV_per_atom": 59, "magnetic_order": "none"}, "notes_on_the_results": {"notes": ["Every transition is moved up by 1.13 eV, which makes the least direct gap 5.84 eV, as in HSE06. That is also its band gap.", "The transition across r²SCAN's least direct gap, at Γ, is weak: its Kane energy 2|p|²/m is 0.07 eV, as a mean over polarisations. The first transition at that point whose mean Kane energy is 1 eV or more lies 1.97 eV higher.", "Direct absorption that is under 1 per μm, but can still matter in a thick piece, begins at the least direct gap of 5.84 eV.", "Some polarisation reaches 1 per μm at 6.71 eV, and at 7.19 eV all of them do, a spread of 0.48 eV. The first polarisation lies at 16° from b and the last at 37° from c, 82° apart.", "Up to 13 eV, the mean ε₂, smoothed by 0.1 eV, has a peak of 4.3 at 10.0 eV.", "The onsets share the error of HSE06's gap. In our tests on crystals other than halides to which it gave 4 to 6 eV, HSE06 missed 14 measured band gaps by 0.4 eV on average, nearly always too narrow, and 28 edges of absorption by as much, either way.", "The remaining notes are on the crystal's structure and ground state.", "The crystal lies 59 meV per atom above another structure of this formula, a measured one (COD 9007607) in space group R-3c."]}, "run_times": {"this_property": ["HSE06 single point with band energies (11 atoms, 48 k-points, bands at 2 k-points): 11 s on 16 vCPUs (AMD EPYC).", "r²SCAN single point with independent-particle optics (11 atoms, 144 k-points, 72-point k-mesh for the optics, 81 bands, k·p interpolation between the k-points): 25 s on 4 vCPUs (AMD EPYC).", "r²SCAN single point with independent-particle optics (11 atoms, 144 k-points, 1 k-point for the optics, 35 empty bands): 10 s on 4 vCPUs (AMD EPYC).", "Together these used 5.3 vCPU-minutes."]}}